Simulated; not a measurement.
{"material": "amorphous Lu₂Zn₂O₅ on Si", "family": "amorphous insulators on silicon, germanium and other cubic channels", "design": {"channel": "Si", "host": "Lu", "guest": "Zn", "share": 0.5, "nitrogen": 0}, "what": "one cell of amorphous Lu₂Zn₂O₅", "formula": "Lu26Zn26O65", "method": "Quenched from the melt with the learned potential PET-MAD, which also gave the vibrations, and relaxed with its cell in r²SCAN (our DFT code). The gap with vibrations is from one snapshot, so its difference from the gap at rest is noisy. A gap is at Γ. It passes over one filled level for every 20 anions, and up to as many empty ones that are spread over fewer than ten atoms. The optical permittivity is from r²SCAN in VASP.", "check_against_measurements": {"summary": "This method failed its check, against internal photoemission from one group on 12 channels and photoemission from seven groups on silicon. Between channels, a change in the insulator's conduction edge over the channel's valence edge was 0.68 eV off (root mean square), where 0.5 was allowed and predicting no change gives 0.70. A change of insulator was 0.69 eV off for electrons, against 0.64, and 0.87 for holes, against 0.92. Without silica, both were about twice as far off as predicting no change. Against internal photoemission, the conduction edges of insulators other than silica lay 0.5 eV too low on silicon, on average, and 0.5 eV too high on germanium. Barriers for holes were 0.7 eV too high on average, and Al₂O₃'s and HfO₂'s on silicon 0.9 to 2.3 eV too high. Nine of the alloy channels weren't compared, SiGe among them. The channel's gap, which the barrier for electrons subtracts, is unchecked, as are the density, the permittivity and the bonds.", "properties": {}}, "caveats": ["By our own rule, a cell is partly crystallised if its cations' strongest Bragg peak is over half a perfect crystal's. Glassy ones have 0.15 to 0.4 of it, and some lie between.", "The hybrid's gaps of these glasses can miss those of real films by about 2 eV either way. Silica's is 9.9 eV against a measured 8.9 (Afanas'ev and Stesmans, 2000)."], "quench_ps": 15.0, "partly_crystallised": false, "density_g_cm3": 7.869, "optical_permittivity_zz": 3.812, "gap_ev": {"r2scan": 2.468, "hse06": 3.664, "dielectric_dependent_pbe0": 4.512, "dielectric_dependent_pbe0_with_vibrations": 4.362}, "cations": {"Lu": {"anions_around": 6.077, "median_bond_angstrom": 2.236}, "Zn": {"anions_around": 4.038, "median_bond_angstrom": 1.982}}, "largest_force_left_ev_angstrom": 0.036, "structure_from_learned_potential": {"lattice_angstrom": [[11.531, 0.0, 0.0], [0.0, 11.531, 0.0], [0.0, 0.0, 11.531]], "sites_fractional": [["O", 0.864, 0.8005, 0.1457], ["O", 0.7453, 0.5789, 0.1225], ["O", 0.6312, 0.9442, 0.0754], ["O", 0.7717, 0.4113, 0.9042], ["O", 0.2976, 0.0284, 0.8802], ["O", 0.9501, 0.2786, 0.1206], ["O", 0.3203, 0.6995, 0.3786], ["Zn", 0.8459, 0.3856, 0.4495], ["Zn", 0.8971, 0.6098, 0.499], ["Zn", 0.9223, 0.897, 0.0225], ["O", 0.3941, 0.4919, 0.4838], ["O", 0.9758, 0.5156, 0.1423], ["O", 0.4025, 0.3424, 0.2041], ["O", 0.1974, 0.3008, 0.3869], ["Lu", 0.1828, 0.5459, 0.7691], ["O", 0.5075, 0.4528, 0.9216], ["Zn", 0.6744, 0.6959, 0.629], ["Lu", 0.819, 0.492, 0.7443], ["Zn", 0.4258, 0.3909, 0.7785], ["Zn", 0.7915, 0.6836, 0.9996], ["O", 0.2552, 0.1532, 0.5978], ["Zn", 0.8558, 0.1313, 0.3642], ["Zn", 0.6254, 0.997, 0.402], ["Lu", 0.5216, 0.6215, 0.8317], ["Zn", 0.3353, 0.7161, 0.0652], ["Zn", 0.6688, 0.0752, 0.831], ["Lu", 0.3478, 0.4163, 0.0299], ["O", 0.4781, 0.7629, 0.6996], ["O", 0.9719, 0.0171, 0.4486], ["Lu", 0.0968, 0.1573, 0.4756], ["Lu", 0.2071, 0.9679, 0.0564], ["Lu", 0.1186, 0.6331, 0.4078], ["Zn", 0.0466, 0.3283, 0.7255], ["O", 0.9752, 0.9118, 0.6941], ["Zn", 0.0888, 0.7681, 0.916], ["Zn", 0.0969, 0.27, 0.0214], ["Lu", 0.0586, 0.3876, 0.2723], ["O", 0.0112, 0.1817, 0.6487], ["O", 0.1915, 0.3468, 0.1308], ["O", 0.2954, 0.8962, 0.6105], ["Zn", 0.1291, 0.5701, 0.0884], ["O", 0.2136, 0.5112, 0.9498], ["Lu", 0.8323, 0.4121, 0.074], ["O", 0.798, 0.0852, 0.7341], ["O", 0.2187, 0.3628, 0.6982], ["Lu", 0.5683, 0.2995, 0.2742], ["O", 0.6702, 0.3305, 0.4266], ["O", 0.6019, 0.171, 0.9491], ["O", 0.8532, 0.0415, 0.2232], ["Zn", 0.5682, 0.9043, 0.671], ["Lu", 0.4824, 0.9737, 0.1862], ["Lu", 0.3729, 0.6584, 0.5753], ["Lu", 0.5951, 0.2111, 0.5453], ["O", 0.3779, 0.0987, 0.1114], ["O", 0.2355, 0.0587, 0.3698], ["O", 0.8575, 0.0541, 0.9803], ["O", 0.5497, 0.0272, 0.5595], ["Zn", 0.7041, 0.719, 0.3902], ["O", 0.3382, 0.8651, 0.1555], ["O", 0.6336, 0.5482, 0.6879], ["Lu", 0.2414, 0.186, 0.7836], ["Lu", 0.1284, 0.8222, 0.6211], ["O", 0.7539, 0.8826, 0.4006], ["O", 0.7273, 0.8477, 0.6665], ["O", 0.1682, 0.7306, 0.0547], ["O", 0.5992, 0.7514, 0.2479], ["Lu", 0.9681, 0.0616, 0.8252], ["Lu", 0.5927, 0.4921, 0.4941], ["Zn", 0.5844, 0.5916, 0.1746], ["O", 0.1935, 0.7535, 0.7876], ["O", 0.7518, 0.5647, 0.4306], ["O", 0.3714, 0.5507, 0.7326], ["O", 0.1002, 0.9125, 0.2068], ["Zn", 0.4321, 0.127, 0.9504], ["O", 0.5521, 0.491, 0.3066], ["Lu", 0.2747, 0.2057, 0.2342], ["O", 0.0634, 0.9423, 0.9378], ["Zn", 0.8657, 0.7861, 0.7583], ["O", 0.9532, 0.2629, 0.384], ["O", 0.0036, 0.4775, 0.7671], ["Zn", 0.9768, 0.1102, 0.1361], ["O", 0.4468, 0.2128, 0.4304], ["O", 0.4296, 0.7631, 0.9335], ["O", 0.4867, 0.3166, 0.6451], ["Zn", 0.5806, 0.8511, 0.9409], ["O", 0.4156, 0.5803, 0.1257], ["Zn", 0.4746, 0.7623, 0.3605], ["O", 0.1804, 0.6407, 0.585], ["O", 0.0779, 0.2117, 0.8683], ["Lu", 0.7206, 0.116, 0.1003], ["O", 0.938, 0.7027, 0.3571], ["Lu", 0.2421, 0.8769, 0.3182], ["O", 0.9183, 0.749, 0.911], ["O", 0.7596, 0.1211, 0.5018], ["O", 0.6877, 0.3045, 0.1285], ["O", 0.8621, 0.6554, 0.6515], ["O", 0.1791, 0.5397, 0.2633], ["O", 0.803, 0.3658, 0.6156], ["Lu", 0.3506, 0.8656, 0.7981], ["Lu", 0.9585, 0.8845, 0.3147], ["Zn", 0.6252, 0.3391, 0.95], ["Lu", 0.3233, 0.3275, 0.5377], ["O", 0.3569, 0.2742, 0.8955], ["Lu", 0.363, 0.5143, 0.2953], ["O", 0.1389, 0.1253, 0.12], ["O", 0.6104, 0.1007, 0.2629], ["Zn", 0.7174, 0.856, 0.1918], ["O", 0.1085, 0.8202, 0.4352], ["O", 0.5371, 0.9713, 0.8255], ["Zn", 0.8827, 0.6327, 0.2188], ["Zn", 0.8462, 0.2114, 0.6297], ["Lu", 0.3679, 0.0391, 0.5038], ["O", 0.5561, 0.6879, 0.4921], ["O", 0.4458, 0.9297, 0.3645], ["Lu", 0.8356, 0.9654, 0.5722], ["O", 0.6706, 0.7182, 0.8954], ["O", 0.995, 0.4882, 0.4298]]}, "structure_after_r2scan": {"lattice_angstrom": [[11.471, -0.17, 0.054], [-0.17, 11.725, 0.152], [0.054, 0.152, 11.441]], "sites_fractional": [["O", 0.8609, 0.7979, 0.1499], ["O", 0.7446, 0.5749, 0.1251], ["O", 0.6321, 0.9568, 0.0758], ["O", 0.769, 0.421, 0.9039], ["O", 0.3061, 0.0325, 0.8813], ["O", 0.911, 0.2496, 0.0925], ["O", 0.3137, 0.7036, 0.3747], ["Zn", 0.8469, 0.372, 0.4546], ["Zn", 0.8991, 0.608, 0.4998], ["Zn", 0.9211, 0.884, 0.0164], ["O", 0.386, 0.4959, 0.4851], ["O", 0.9722, 0.502, 0.1522], ["O", 0.3942, 0.3482, 0.205], ["O", 0.1994, 0.2975, 0.3898], ["Lu", 0.1815, 0.5429, 0.7668], ["O", 0.5069, 0.4612, 0.9206], ["Zn", 0.6896, 0.6865, 0.6105], ["Lu", 0.8194, 0.4843, 0.7379], ["Zn", 0.4315, 0.4, 0.7734], ["Zn", 0.7857, 0.6823, 0.0016], ["O", 0.2618, 0.1531, 0.6016], ["Zn", 0.8631, 0.123, 0.3569], ["Zn", 0.631, 0.009, 0.4045], ["Lu", 0.5246, 0.6312, 0.8296], ["Zn", 0.3333, 0.7213, 0.0702], ["Zn", 0.671, 0.0711, 0.8331], ["Lu", 0.3472, 0.4206, 0.0286], ["O", 0.4726, 0.7671, 0.6984], ["O", 0.9749, 0.013, 0.4451], ["Lu", 0.1016, 0.1502, 0.4775], ["Lu", 0.2103, 0.9759, 0.0556], ["Lu", 0.1204, 0.635, 0.4085], ["Zn", 0.0521, 0.3197, 0.7261], ["O", 0.9744, 0.9089, 0.6942], ["Zn", 0.0933, 0.7629, 0.9236], ["Zn", 0.0792, 0.268, 0.0221], ["Lu", 0.061, 0.3882, 0.2859], ["O", 0.0165, 0.1749, 0.6485], ["O", 0.1748, 0.3453, 0.1316], ["O", 0.2901, 0.9003, 0.6109], ["Zn", 0.1266, 0.5587, 0.0901], ["O", 0.2091, 0.5066, 0.9492], ["Lu", 0.8267, 0.4101, 0.0742], ["O", 0.8011, 0.0747, 0.7328], ["O", 0.2245, 0.3613, 0.6981], ["Lu", 0.5631, 0.3038, 0.2765], ["O", 0.6773, 0.3405, 0.423], ["O", 0.6088, 0.1761, 0.9418], ["O", 0.8488, 0.0306, 0.2216], ["Zn", 0.5755, 0.9, 0.6688], ["Lu", 0.4849, 0.9855, 0.1865], ["Lu", 0.3706, 0.6633, 0.575], ["Lu", 0.6074, 0.219, 0.5509], ["O", 0.3765, 0.1069, 0.1132], ["O", 0.2402, 0.0618, 0.3698], ["O", 0.8605, 0.039, 0.9776], ["O", 0.5548, 0.0328, 0.5638], ["Zn", 0.6934, 0.7291, 0.3858], ["O", 0.3392, 0.8727, 0.1527], ["O", 0.6358, 0.5515, 0.6927], ["Lu", 0.2471, 0.1879, 0.7877], ["Lu", 0.1243, 0.8169, 0.6254], ["O", 0.7524, 0.8876, 0.3981], ["O", 0.7294, 0.8368, 0.6566], ["O", 0.1645, 0.7187, 0.0659], ["O", 0.6007, 0.7585, 0.2412], ["Lu", 0.9719, 0.0521, 0.8221], ["Lu", 0.5829, 0.4916, 0.4991], ["Zn", 0.584, 0.5983, 0.1753], ["O", 0.1951, 0.7493, 0.7905], ["O", 0.7399, 0.5909, 0.4591], ["O", 0.3717, 0.5548, 0.7337], ["O", 0.1025, 0.9133, 0.2071], ["Zn", 0.4382, 0.1342, 0.951], ["O", 0.5513, 0.4923, 0.3087], ["Lu", 0.2672, 0.2074, 0.2302], ["O", 0.0702, 0.9363, 0.9371], ["Zn", 0.8586, 0.78, 0.7618], ["O", 0.9568, 0.2558, 0.3858], ["O", 0.0042, 0.4636, 0.762], ["Zn", 0.9724, 0.0891, 0.1184], ["O", 0.4563, 0.2181, 0.4349], ["O", 0.4295, 0.7659, 0.9349], ["O", 0.497, 0.3341, 0.6364], ["Zn", 0.5802, 0.856, 0.9498], ["O", 0.4148, 0.5838, 0.1237], ["Zn", 0.4715, 0.7683, 0.3537], ["O", 0.1757, 0.6396, 0.5873], ["O", 0.0802, 0.2048, 0.8682], ["Lu", 0.7304, 0.1317, 0.0967], ["O", 0.9434, 0.6945, 0.3526], ["Lu", 0.2433, 0.8818, 0.3209], ["O", 0.9203, 0.7429, 0.9134], ["O", 0.7638, 0.1214, 0.4972], ["O", 0.6731, 0.3114, 0.1231], ["O", 0.8769, 0.6516, 0.6577], ["O", 0.179, 0.5342, 0.2705], ["O", 0.7877, 0.3472, 0.6229], ["Lu", 0.3523, 0.8687, 0.7981], ["Lu", 0.9596, 0.8775, 0.3159], ["Zn", 0.6189, 0.3453, 0.9483], ["Lu", 0.3267, 0.3263, 0.5365], ["O", 0.364, 0.279, 0.8961], ["Lu", 0.3626, 0.518, 0.2964], ["O", 0.1333, 0.1257, 0.1165], ["O", 0.6152, 0.1109, 0.2612], ["Zn", 0.7245, 0.8778, 0.1959], ["O", 0.1067, 0.8185, 0.4367], ["O", 0.5403, 0.9677, 0.8222], ["Zn", 0.8841, 0.6305, 0.2141], ["Zn", 0.854, 0.204, 0.6297], ["Lu", 0.3738, 0.0426, 0.506], ["O", 0.543, 0.6872, 0.4874], ["O", 0.447, 0.9329, 0.3661], ["Lu", 0.8366, 0.9651, 0.5718], ["O", 0.6724, 0.7316, 0.8961], ["O", 0.9858, 0.4818, 0.4367]]}, "run_times": ["r²SCAN and HSE06 on the channel's crystal in our DFT code (8 atoms): 26 s on 16 vCPUs (Intel Xeon).", "melt, quench and vibrations of the glass with PET-MAD, 6 runs (117 atoms): 1,003 to 3,613 s each on 4 vCPUs (AMD EPYC, Intel Xeon).", "r²SCAN relaxation of the glass in our DFT code, 6 runs (117 atoms): 285 to 1,067 s each on 16 vCPUs (AMD EPYC, Intel Xeon).", "levels of the glass in our DFT code, once with HSE06 and twice with dielectric-dependent PBE0, 6 runs (117 atoms): 685 to 1,386 s each on 16 vCPUs (AMD EPYC, Intel Xeon).", "melt and quench of the insulator on the channel with PET-MAD, 10 runs (230 atoms): 539 to 2,230 s each on 16 vCPUs (AMD EPYC, Intel Xeon).", "r²SCAN relaxation of the stack in our DFT code, 10 runs (230 atoms): 140 to 418 s each on 16 vCPUs (AMD EPYC, Intel Xeon)."]}